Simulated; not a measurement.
{"material": "amorphous SiO₂/largely crystalline HfO₂ with an oxide layer of 75% Ga and 25% Be", "family": "dipole layers between amorphous silica and largely crystalline hafnia", "design": {"dopant": "Be", "codopant": "Ga", "share": 75}, "added_cations_1e14_per_cm2": {"Be": 1.81, "Ga": 5.44}, "method": "Learned potentials made this structure. NEP89 quenched the two films, and PET-MAD relaxed them, and then, with every mass set to 25 u, melted the middle of the stack at 5000 K, held it at 3200 K for 4.5 ps, cooled it to 1400 K in 9 ps and then to 100 K, and relaxed it. r²SCAN at 500 eV (PAW, Γ point, dipole correction) then relaxed it for up to 12 steps, towards 0.12 eV/Å. Atoms tagged 0 stayed where the potentials put them, and those tagged 2 moved as one body. The undoped stacks' and crystalline oxides' values were calculated beforehand in the DFT code, with the same PAW files. A threshold shift is the vacuum step of a blank, which is the same stack with a layer of HfO₂, less this stack's.", "check_against_measurements": "This method missed its check: for six elements, differences between mean shifts were 0.32 V off, where 0.25 was allowed and predicting no change gives 0.44. That supports a large change's direction, and not its size. The other quantities are unchecked. No measured shift was compared for Be. No measured shift was compared for Ga.", "limits": "There is no silicon channel, gate metal or fixed charge, and the layer was put at the interface by hand. The potentials have no explicit long-range electrostatics. PET-MAD's energies favour large dipoles more than r²SCAN's do, so it probably exaggerates differences between layers. The slab's free faces can set its gap. The melt's height is fixed by an assumed volume for each oxide, which the added thickness mostly repeats.", "note": "This is one small glass. Its step scatters from glass to glass by 0.6 to 1.2 V, depending on the layer, so only the mean of many is a prediction. A state's shares are as the DFT code divides it among the atoms, and another division would give other shares.", "zero_of_the_shifts": "The blank only adds HfO₂ to HfO₂, which should shift nothing, yet its vacuum step lies 0.26 ± 0.05 V from that of the stack with no layer, for an unknown cause. So the zero of these shifts is unsure by about that much, and those from the blank were mostly more negative than the measured ones.", "threshold_shift_of_all_cells_V": {"mean": 0.163, "standard_error": 0.08, "cells": 128, "mean_from_the_stack_with_no_layer": 0.428}, "r2SCAN": {"vacuum_step_hafnia_less_silica_eV": -1.031, "slab_gap_eV": 3.87, "highest_filled_state_shares": {"O": 0.95, "Si": 0.05, "Hf": 0.0, "Ga": 0.0, "Be": 0.0}, "lowest_empty_state_shares": {"O": 0.55, "Si": 0.05, "Hf": 0.15, "Ga": 0.24, "Be": 0.01}, "threshold_shift_V": -0.831, "largest_force_left_eV_per_angstrom": 0.183, "dopants": {"Be": {"effective_coordination_number": 2.97, "oxygen_bond_angstrom": 1.54, "share_of_its_oxygens_on_Si": 0.2, "share_of_its_oxygens_on_Hf": 0.6}, "Ga": {"effective_coordination_number": 4.41, "oxygen_bond_angstrom": 1.889, "share_of_its_oxygens_on_Si": 0.32, "share_of_its_oxygens_on_Hf": 0.73}}, "Si_O_Si_bridges": 41, "oxygens_on_one_Si": 14, "O_O_bonds": 0}, "structure_from_the_learned_potentials": {"cell_angstrom": [10.5, 10.5, 28.0], "elements": "O O O O Si O Si O O O O O Si O O Si Si Si O Si Si O O O Si O Si O O Si O O O Si O O O O O Si Si O O Si O O O O O Si Si O O O O O O Si Si O Si O O O Si Si O O Si O O Si O Hf Hf O O O O O O O O O O O O Hf O O Hf Hf O O O Hf Hf O O Hf O Hf Hf O Hf Hf Hf Hf O O Hf O Hf O O O O O O O O O O Hf O O O O Hf Hf Hf Hf O O O O Hf O Hf O O Hf O O Ga O Ga O O Ga Be Ga O O O Ga O O Be O Ga O O", "tags": "0100111100100001010001101111000100100000111011001000101111110001101011012121122222111221122212221112111211211122221211112111212221121222222121111111111111111111111", "positions_angstrom": [[7.958, 3.794, 7.477], [6.709, 9.224, 9.605], [5.118, 6.359, 5.177], [9.864, 5.05, 5.926], [2.89, 9.667, 9.416], [0.8, 2.84, 9.602], [3.306, 3.913, 10.962], [5.682, 1.042, 11.113], [9.252, 0.925, 7.629], [0.346, 1.408, 5.496], [6.637, 1.08, 16.134], [6.62, 9.999, 7.491], [1.799, 3.466, 8.44], [5.679, 4.941, 7.266], [5.818, 0.955, 5.318], [3.579, 8.578, 12.12], [1.825, 1.175, 6.173], [5.327, 0.447, 12.602], [1.164, 7.209, 6.384], [4.845, 2.131, 5.869], [5.746, 4.946, 5.633], [4.818, 3.804, 11.534], [5.35, 5.339, 13.71], [1.703, 10.051, 6.179], [1.313, 1.765, 10.729], [4.822, 7.688, 12.623], [9.989, 7.267, 11.499], [5.302, 7.127, 15.337], [5.318, 7.782, 7.507], [0.31, 5.913, 6.958], [3.46, 8.271, 5.832], [2.468, 2.616, 11.54], [8.858, 8.914, 8.658], [5.643, 9.071, 8.44], [2.247, 7.836, 12.652], [2.117, 8.838, 8.257], [7.311, 4.863, 5.168], [4.976, 3.59, 5.117], [1.847, 2.175, 7.461], [2.095, 8.552, 6.659], [9.527, 7.565, 9.221], [0.097, 1.364, 11.733], [6.519, 3.192, 9.526], [9.296, 1.217, 5.999], [0.356, 6.074, 12.196], [3.158, 3.839, 9.302], [4.357, 10.012, 8.758], [9.771, 6.56, 7.984], [8.771, 6.778, 10.468], [6.4, 3.652, 7.95], [5.002, 7.804, 5.907], [8.697, 2.614, 5.423], [0.296, 7.958, 10.214], [8.28, 0.032, 5.45], [2.042, 0.43, 10.031], [7.966, 0.971, 9.77], [2.728, 5.354, 11.458], [8.065, 10.3, 8.655], [6.908, 1.933, 10.498], [3.572, 0.93, 15.601], [6.719, 10.214, 5.854], [3.318, 1.574, 5.595], [5.481, 2.404, 7.379], [0.202, 8.91, 15.036], [10.271, 10.441, 15.353], [8.514, 4.124, 5.981], [3.364, 8.604, 10.536], [6.064, 8.851, 5.229], [5.684, 6.942, 13.741], [9.17, 5.889, 15.083], [1.253, 4.799, 7.69], [1.933, 6.211, 12.592], [6.27, 2.416, 21.059], [8.985, 9.421, 18.751], [7.734, 2.413, 22.452], [2.076, 2.552, 17.492], [7.63, 7.837, 18.445], [1.016, 5.916, 21.063], [1.017, 9.42, 21.059], [1.019, 2.419, 21.069], [8.992, 9.429, 20.862], [3.781, 7.67, 22.818], [9.796, 10.296, 16.925], [9.26, 2.566, 17.208], [0.815, 1.174, 15.541], [6.587, 4.161, 22.881], [3.744, 9.43, 20.863], [6.096, 3.565, 13.015], [10.323, 0.492, 19.289], [3.779, 4.168, 22.829], [5.157, 7.664, 21.353], [7.739, 5.913, 22.451], [0.974, 3.942, 15.639], [1.342, 7.668, 22.871], [8.995, 2.417, 20.87], [5.151, 0.666, 21.351], [5.168, 4.908, 15.832], [4.694, 9.421, 17.087], [6.488, 10.132, 13.362], [10.401, 0.669, 21.354], [5.254, 1.082, 19.149], [8.848, 7.653, 14.436], [3.304, 9.182, 18.687], [6.592, 7.664, 22.877], [3.342, 5.826, 18.826], [6.058, 7.915, 17.185], [7.739, 9.417, 22.448], [3.701, 2.294, 18.751], [2.274, 9.275, 16.726], [2.613, 0.532, 18.883], [2.489, 5.916, 22.448], [6.266, 9.415, 21.063], [2.488, 2.417, 22.457], [9.027, 4.168, 22.825], [4.451, 4.179, 19.304], [1.335, 0.666, 22.88], [1.562, 5.0, 18.728], [9.156, 3.172, 14.07], [3.497, 5.592, 16.788], [7.331, 3.778, 18.906], [9.026, 0.665, 22.826], [6.372, 5.826, 17.295], [3.778, 3.486, 15.098], [9.5, 4.062, 15.768], [6.584, 0.666, 22.877], [2.232, 7.564, 18.912], [3.777, 0.669, 22.825], [1.338, 4.17, 22.883], [10.404, 7.669, 21.35], [6.861, 1.972, 18.12], [7.831, 5.642, 18.81], [10.403, 4.165, 21.357], [9.425, 5.365, 17.763], [8.994, 5.919, 20.866], [9.031, 7.67, 22.819], [3.746, 5.914, 20.865], [2.488, 9.42, 22.447], [3.744, 2.421, 20.871], [5.151, 4.162, 21.356], [10.155, 7.737, 19.228], [6.268, 5.912, 21.066], [0.344, 1.494, 17.708], [6.484, 3.553, 15.029], [7.636, 0.283, 18.687], [9.307, 1.901, 12.851], [9.074, 0.377, 14.292], [5.108, 2.006, 15.494], [0.981, 6.888, 16.491], [5.112, 2.865, 17.23], [2.335, 2.44, 15.632], [3.507, 10.054, 16.238], [7.313, 10.393, 14.959], [3.928, 10.11, 12.591], [4.869, 7.604, 18.985], [7.227, 7.119, 13.464], [1.951, 5.509, 15.748], [7.602, 8.737, 15.757], [2.349, 5.708, 14.031], [1.254, 8.356, 16.099], [7.636, 2.54, 11.892], [0.503, 6.432, 18.26], [9.523, 8.227, 12.672], [5.211, 1.824, 13.511]]}, "structure_after_r2SCAN": {"cell_angstrom": [10.5, 10.5, 28.0], "elements": "O O O O Si O Si O O O O O Si O O Si Si Si O Si Si O O O Si O Si O O Si O O O Si O O O O O Si Si O O Si O O O O O Si Si O O O O O O Si Si O Si O O O Si Si O O Si O O Si O Hf Hf O O O O O O O O O O O O Hf O O Hf Hf O O O Hf Hf O O Hf O Hf Hf O Hf Hf Hf Hf O O Hf O Hf O O O O O O O O O O Hf O O O O Hf Hf Hf Hf O O O O Hf O Hf O O Hf O O Ga O Ga O O Ga Be Ga O O O Ga O O Be O Ga O O", "tags": "0100111100100001010001101111000100100000111011001000101111110001101011012121122222111221122212221112111211211122221211112111212221121222222121111111111111111111111", "positions_angstrom": [[7.958, 3.794, 7.477], [6.708, 9.179, 9.598], [5.118, 6.359, 5.177], [9.864, 5.05, 5.926], [2.853, 9.741, 9.382], [0.795, 2.896, 9.615], [3.435, 3.913, 10.944], [5.546, 1.032, 11.038], [9.252, 0.925, 7.629], [0.346, 1.408, 5.496], [6.367, 1.218, 16.011], [6.62, 9.999, 7.491], [1.799, 3.466, 8.44], [5.679, 4.941, 7.266], [5.818, 0.955, 5.318], [3.452, 8.688, 12.064], [1.825, 1.175, 6.173], [5.154, 0.554, 12.557], [1.164, 7.209, 6.384], [4.845, 2.131, 5.869], [5.746, 4.946, 5.633], [4.942, 3.787, 11.522], [5.532, 5.525, 13.473], [1.703, 10.051, 6.179], [1.314, 1.848, 10.764], [4.737, 7.793, 12.386], [10.054, 7.131, 11.465], [5.075, 7.342, 15.059], [5.318, 7.782, 7.507], [0.31, 5.913, 6.958], [3.46, 8.271, 5.832], [2.522, 2.663, 11.531], [8.858, 8.914, 8.658], [5.643, 9.071, 8.44], [2.176, 7.863, 12.612], [2.117, 8.838, 8.257], [7.311, 4.863, 5.168], [4.976, 3.59, 5.117], [1.847, 2.175, 7.461], [2.095, 8.552, 6.659], [9.514, 7.554, 9.226], [0.102, 1.54, 11.823], [6.471, 3.217, 9.506], [9.296, 1.217, 5.999], [0.481, 5.939, 12.09], [3.186, 3.817, 9.284], [4.357, 10.012, 8.758], [9.771, 6.56, 7.984], [8.802, 6.694, 10.451], [6.4, 3.652, 7.95], [5.002, 7.804, 5.907], [8.697, 2.614, 5.423], [0.298, 7.917, 10.2], [8.28, 0.032, 5.45], [2.004, 0.506, 10.007], [7.85, 0.977, 9.7], [2.899, 5.387, 11.42], [8.041, 10.286, 8.644], [6.778, 1.918, 10.438], [3.275, 1.017, 15.344], [6.719, 10.214, 5.854], [3.318, 1.574, 5.595], [5.481, 2.404, 7.379], [-0.021, 9.051, 14.817], [10.02, 10.546, 15.177], [8.514, 4.124, 5.981], [3.235, 8.668, 10.496], [6.064, 8.851, 5.229], [5.651, 7.166, 13.52], [8.709, 5.885, 14.915], [1.253, 4.799, 7.69], [2.037, 6.214, 12.511], [5.687, 2.438, 20.866], [8.537, 9.446, 18.523], [7.152, 2.436, 22.259], [1.734, 2.713, 17.24], [7.183, 7.788, 18.361], [0.434, 5.938, 20.869], [0.434, 9.443, 20.866], [0.437, 2.442, 20.876], [8.41, 9.452, 20.668], [3.198, 7.692, 22.625], [9.532, 10.333, 16.738], [9.229, 2.66, 17.071], [0.548, 1.27, 15.33], [6.004, 4.184, 22.688], [3.161, 9.453, 20.67], [6.286, 3.647, 13.055], [9.732, 0.544, 19.111], [3.196, 4.19, 22.636], [4.574, 7.687, 21.16], [7.157, 5.935, 22.258], [0.638, 4.07, 15.266], [0.759, 7.691, 22.678], [8.412, 2.439, 20.677], [4.568, 0.689, 21.158], [4.752, 5.195, 15.446], [4.358, 9.522, 16.898], [6.223, 10.163, 13.353], [9.818, 0.691, 21.161], [4.627, 0.954, 19.047], [8.734, 7.713, 14.403], [2.901, 9.293, 18.469], [6.01, 7.686, 22.684], [2.965, 5.943, 18.607], [5.72, 8.024, 17.027], [7.157, 9.44, 22.255], [3.207, 2.361, 18.573], [1.976, 9.373, 16.482], [1.964, 0.615, 18.607], [1.906, 5.938, 22.255], [5.684, 9.438, 20.87], [1.905, 2.44, 22.263], [8.444, 4.19, 22.632], [3.978, 4.225, 19.104], [0.753, 0.688, 22.687], [1.181, 5.141, 18.421], [8.512, 3.26, 13.93], [3.159, 5.781, 16.584], [6.923, 3.74, 18.598], [8.444, 0.688, 22.633], [5.887, 5.926, 17.079], [3.496, 3.583, 14.962], [9.191, 4.102, 15.686], [6.001, 0.689, 22.684], [1.806, 7.689, 18.627], [3.195, 0.691, 22.632], [0.756, 4.192, 22.69], [9.822, 7.691, 21.156], [6.295, 1.886, 18.056], [7.364, 5.634, 18.564], [9.82, 4.188, 21.164], [8.997, 5.428, 17.533], [8.411, 5.941, 20.672], [8.449, 7.692, 22.625], [3.164, 5.936, 20.672], [1.906, 9.443, 22.253], [3.162, 2.443, 20.678], [4.569, 4.185, 21.163], [9.7, 7.776, 19.016], [5.685, 5.934, 20.873], [0.157, 1.404, 17.594], [6.102, 3.716, 15.08], [7.038, 0.109, 18.376], [9.13, 1.956, 12.794], [8.806, 0.482, 14.149], [4.804, 2.141, 15.346], [0.553, 6.99, 16.192], [4.637, 2.666, 17.176], [2.03, 2.528, 15.4], [3.22, 10.148, 15.992], [7.058, 10.454, 14.927], [3.736, 10.225, 12.549], [4.397, 7.686, 18.82], [7.147, 7.582, 13.299], [1.62, 5.601, 15.558], [7.411, 8.826, 15.778], [2.494, 5.8, 13.992], [0.976, 8.45, 15.86], [7.566, 2.469, 11.781], [0.094, 6.544, 18.018], [9.612, 8.032, 12.677], [5.176, 1.955, 13.432]]}, "run_times": ["melt and quench of 2 cells with the learned potential PET-MAD, 64 runs (163 atoms): 2,956 to 6,486 s each on 4 vCPUs (AMD EPYC).", "r²SCAN relaxation, 128 runs (163 atoms): 114 to 1,093 s each on 16 vCPUs (AMD EPYC, Intel Xeon).", "HSE06 single point, 4 runs (163 atoms): 380 to 1,127 s each on 16 vCPUs (AMD EPYC, Intel Xeon)."]}